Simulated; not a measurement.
{"fragment": "CH3CH2CH2C", "formula": "C4H7", "face": "CsCl-type RuSi(110)", "about": "Part of a network of reactions for the thermal atomic layer deposition of RuSi on itself. The slab was cut from the crystal at rev-vdW-DF2's lattice (a = 2.931 Å), and is 6.3 Å thick, with its lowest 50% of atoms held and Ru and Si outermost. In rev-vdW-DF2 it had the lowest surface energy of 8 endings of 5 low-index faces that aren't polar, each in its smallest cell, at chemical potentials midway between those of the film's equilibria with its two neighbouring solids. In rev-vdW-DF2's tests of this slab with Cl, CO and an adatom, a finer k-mesh than the energies' moved an energy of adsorption by up to 0.03 eV (1.5%), a wider cell (where the site was the same) by 0.02 eV (1.1%), and more held layers by 0.04 eV (2.2%), where the percentages are of those energies' mean size. The film is taken to be this form of the crystal, though it may grow in another, or be amorphous.", "method": "Plane-wave PAW DFT. rev-vdW-DF2 made the structures and vibrations, from starts that learned potentials proposed, and r²SCAN+rVV10, optB88-vdW and RPBE are single points on those structures. optB88-vdW is close kin to rev-vdW-DF2, so their agreement shows little, and RPBE has no dispersion, so it binds large fragments too weakly. A star marks what is adsorbed. Each fragment is alone in its cell on a clean face, where a film that grows is crowded and rough. Energies are electronic, with no zero-point energy unless they say so. The slab is Ru32Si32, with its lowest 32 atoms held, in a cell of 0.97 nm² by 25 Å, with a dipole correction. Its k-mesh is 2×2 shifted for structures and 3×3 for energies, which are extrapolated from a Gaussian smearing of 0.2 eV. Each energy had a search for lower electronic states. rev-vdW-DF2's also tested for a magnet, and the other methods have spin only where it found one. Free molecules and solids were relaxed in rev-vdW-DF2 too, in cells and meshes of their own, and each method has one cutoff for them and the slab. Atoms count as bonded within 1.22 times the sum of their covalent radii plus 0.1 Å, and hollows of different stacking aren't told apart. Wavenumbers are with the slab held still, so by the reduced mass the stretch of a bond to one of its atoms is too low, by up to about half where that atom is much the lighter.", "search": "The learned potential PET-MAD relaxed 112 starts, which were made by docking it at random sites. It then tried 64 changes to the lowest. Another learned potential relaxed 144 more starts. DFT relaxed 5 of the proposed structures.", "known_errors": ["Against 9 binding energies of H, O and small molecules on Ru, Rh and Ir, derived from measurements, the mean absolute error was 0.33 eV (29% of the mean size) in rev-vdW-DF2, 0.49 (43%) in r²SCAN+rVV10, 0.33 (29%) in optB88-vdW and 0.29 (25%) in RPBE. In rev-vdW-DF2, all of them were too strong. RPBE's error is mostly that of NH₃ and two alkanes, which it binds too weakly or not at all. In rev-vdW-DF2, 7 differences between them of over 0.2 eV (0.61 on average) were 25% off, and 100% had the right sign. So rev-vdW-DF2 missed our pass mark (0.2 eV and 25%, with differences under 50% off and 85% right in sign). Trends between faces are barely tested. No measured case had a halogen, a precursor or a large ligand, or was on Mo or a compound.", "A random 75 early fragments were searched again, about three times as hard and from another seed. In rev-vdW-DF2 that found a state over 0.1 eV lower (3% of a mean formation energy) in 6 of them, by at most 0.8 eV. The larger ones among them had had about 50 to 65 starts on PET-MAD, where later ones have 112."], "first_starts_that_became_something_else_on_PET-MAD": {"CH3CH2CCH* + H*": 2, "CH3CH2CHC* + H*": 2, "CH3CH2CHCH*": 1}, "formation_energy_eV": {"reaction": "4 CH4(g) → CH3CH2CH2C* + 4.5 H2(g)", "rev-vdW-DF2": 3.03, "r²SCAN+rVV10": 3.42, "optB88-vdW": 3.02, "RPBE": 4.3, "range": "1.28 eV, 37% of their mean size (0.40 eV without RPBE)", "signs": "agree"}, "in_rev-vdW-DF2": {"bonded": "C to 2 Ru and 1 Si", "bonds_to_the_slab_Å": {"C1–Si(s)": [1.84], "C1–Ru(s)": [2.09, 2.09]}, "own_bonds_Å": {"C1–C2": 1.5, "C2–C5": 1.54, "C5–C8": 1.52}, "bader_charge_e": -0.95, "bader_charges_e": {"C1": -1.05, "C2": 0.05, "C5": 0.05, "C8": 0.03}, "work_function_eV": {"clean": 5.14, "with_it": 4.76}, "d_band_centre_of_the_bonded_atoms_when_clean_eV": -1.33, "largest_move_of_a_slab_atom_Å": 0.29, "wavenumbers_cm-1": "39 55 77 165 192 242 254 402 531 569 727 844 862 1016 1051 1060 1080 1207 1237 1269 1303 1363 1399 1435 1447 1454 2878 2909 2919 2940 2955 3002 3011", "poses_and_their_eV_above_it_on_the_structures_mesh": [["C to 2 Ru and 1 Si", 0.0], ["C to 2 Ru and 1 Si", 0.05], ["C to 2 Ru and 2 Si", 0.28]], "structure_Å": "C1 0.00 0.00 1.07; C2 0.14 -0.04 2.56; H3 0.28 1.00 2.93; H4 1.05 -0.60 2.84; C5 -1.07 -0.66 3.29; H6 -1.21 -1.69 2.94; H7 -1.98 -0.11 3.00; C8 -0.90 -0.63 4.81; H9 -1.76 -1.08 5.31; H10 0.00 -1.19 5.11; H11 -0.79 0.40 5.18; Si(s) -1.24 0.88 0.03; Ru(s) 1.61 0.64 -0.11; Ru(s) -0.06 -1.72 -0.11"}, "run_times": ["a search for a fragment's poses with the learned potential PET-MAD (75 atoms): 318 s on 16 vCPUs (AMD EPYC).", "relaxations with a learned potential, and not DFT (75 atoms): 14 s on one shared H100.", "rev-vdW-DF2 relaxation of a slab, 6 runs (64 to 75 atoms): 22 to 240 s each on 16 vCPUs (AMD EPYC, Intel Xeon).", "rev-vdW-DF2 single point on a slab, with a search for lower electronic states, 3 runs (64 to 75 atoms): 13 to 507 s each on 16 vCPUs (AMD EPYC, Intel Xeon).", "r²SCAN+rVV10 single point on a slab, with a search for lower electronic states, 2 runs (64 to 75 atoms): 79 to 168 s each on 16 vCPUs (AMD EPYC, Intel Xeon).", "optB88-vdW single point on a slab, with a search for lower electronic states, 2 runs (64 to 75 atoms): 22 to 31 s each on 16 vCPUs (AMD EPYC).", "RPBE single point on a slab, with a search for lower electronic states, 2 runs (64 to 75 atoms): 19 to 65 s each on 16 vCPUs (AMD EPYC).", "rev-vdW-DF2 force constants of an adsorbate by finite differences in the DFT code, 2 runs (75 atoms): 294 to 411 s each on 16 vCPUs (AMD EPYC)."]}